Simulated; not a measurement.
{"formula": "Ti2MnIr2CuAl2", "space_group": "P-4m2", "property": "plasma frequency and Fermi velocity", "method": {"name": "r²SCAN", "program": "The DFT code and BoltzTraP2 26.3.1", "known_error": "In our tests on 28 metals, its plasma frequencies missed the measured ones by 13% in the median and were mostly too high, most of all in the magnets Fe and FeSn, at 1.7 and 2.6 times the measured."}, "notes": ["BoltzTraP2 interpolated the bands from 450 irreducible k-points. The sums over the Fermi surface are at 300 K, without spin–orbit coupling. The plasma frequency is Drude's, unscreened. All electrons are taken to have one mean free path λ, which isn't calculated. Correlations that make electrons heavier are left out."], "values": {"plasma_frequency_eV": 3.2, "rms_fermi_velocity_1e5_m_per_s": 4.38, "resistivity_times_mean_free_path_1e-16_ohm_m2": 22.2, "lowest_plasma_frequency_eV": 3.14, "highest_plasma_frequency_eV": 3.24, "resistivity_times_mean_free_path_along_best_axis_1e-16_ohm_m2": 21.1, "resistivity_times_mean_free_path_along_worst_axis_1e-16_ohm_m2": 22.9}, "structure": {"cell": {"a": 4.23, "c": 6.072}, "sites": [["Ti", "2g", 0, 0.5, 0.2397], ["Mn", "1a", 0, 0, 0], ["Ir", "1b", 0.5, 0.5, 0], ["Ir", "1d", 0, 0, 0.5], ["Cu", "1c", 0.5, 0.5, 0.5], ["Al", "2g", 0, 0.5, 0.7526]], "relaxed_in": "r²SCAN", "starting_structure": "a calculated one from the Open Quantum Materials Database"}, "ground_state": {"method": "r²SCAN", "program": "dft", "energy_above_hull_meV_per_atom": 0, "magnetic_order": "none"}, "notes_on_the_results": {"notes": ["The plasma frequency is 3.24 eV in the ab plane and 3.14 along c, with a root mean square of 3.20. On their own k-mesh, these sums have 0.28 states per eV and atom at the Fermi level.", "The resistivity times λ is 22.9 × 10⁻¹⁶ Ω m² in the ab plane and 21.1 along c, with a harmonic mean of 22.2."]}, "run_times": {"this_property": ["r²SCAN single point with band energies, 2 runs (8 atoms, 392 k-points): 15 s (bands at 75 k-points) and 21 s (bands at 180 k-points) on 4 vCPUs (AMD EPYC).", "r²SCAN single point with band energies, 3 runs (8 atoms, 392 k-points): from 11 s (bands at 450 k-points) to 14 s (bands at 320 k-points) on 16 vCPUs (AMD EPYC), summing to 37 s.", "BoltzTraP2, band interpolation and Boltzmann transport, 3 runs (8 atoms, 3 bands): from 3 s (75 irreducible k-points) to 5 s (450 irreducible k-points) on 4 vCPUs (AMD EPYC), summing to 11 s.", "Together these used 13 vCPU-minutes."]}}